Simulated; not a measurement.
{"formula": "Na7O2I3", "space_group": "Cmmm", "property": "effective masses", "method": {"name": "r²SCAN+rVV10 without spin–orbit coupling or phonons, as the bare bands' conductivity masses, averaged over each edge's carriers at 300 K", "program": "The DFT code and BoltzTraP2 26.3.1", "known_error": "We have no test on bands as narrow as its holes', whose masses depend strongly on the functional, and whose real carriers often hop as small polarons, while in our tests the electrons' masses of 12 semiconductors were 8% off HSE06's."}, "notes": ["The layers lie in the ac plane.", "A carrier's mass is the harmonic mean over directions.", "The distance to the next band is the least at one k-point, among the states within 0.1 eV of the edge.", "Spin–orbit coupling on its heavy atoms can change the masses markedly.", "Values are capped at 50 mₑ. A heavier mass is only rough, and the interpolation's noise can make it far too light.", "Coordinates of k are in the reciprocal axes of the conventional cell.", "The remaining notes are on the crystal's structure and ground state.", "The gap in r²SCAN+rVV10 is typically 20 to 30% too narrow, by our tests."], "caution": "The crystal's structure or ground state is in some doubt; see the notes after the results.", "structure": {"cell": {"a": 4.616, "b": 26.445, "c": 4.572}, "sites": [["Na", "2a", 0, 0, 0], ["Na", "4i", 0, 0.1729, 0], ["Na", "4i", 0, 0.4113, 0], ["Na", "4j", 0, 0.0888, 0.5], ["O", "4i", 0, 0.0879, 0], ["I", "2c", 0.5, 0, 0.5], ["I", "4j", 0, 0.3188, 0.5]], "relaxed_in": "r²SCAN+rVV10", "starting_structure": "a calculated one from the Alexandria database"}, "values": {"electron_mass_mₑ": 0.34, "electron_masses_by_direction_mₑ": {"along c": 0.29, "along a": 0.36, "along b": 0.39}, "electron_mass_within_layers_mₑ": 0.32, "electron_density_of_states_mass_mₑ": 0.33, "effective_density_of_conduction_states_at_300_K_per_cm3": 4.9e+18, "conduction_bottom_at": "Γ", "distance_to_the_next_conduction_band_eV": 1.09, "hole_mass_mₑ": 6.1, "hole_masses_by_direction_mₑ": {"along c": 3.9, "along a": 4.6, "along b": "over 50"}, "hole_mass_within_layers_mₑ": 4.2, "hole_density_of_states_mass_mₑ": 6.8, "effective_density_of_valence_states_at_300_K_per_cm3": 4.5e+20, "valence_top_at": "zone-boundary point k = (0, 1, 0)", "distance_to_the_next_valence_band_eV": 0.0}, "ground_state": {"method": "r²SCAN+rVV10", "program": "dft", "energy_above_hull_meV_per_atom": 24, "magnetic_order": "none"}, "notes_on_the_results": {"notes": ["The valence band comes within 0.02 eV of its top at Γ too.", "Holes, whose edge lies at the zone-boundary point k = (0, 1, 0): 3.88 mₑ along c, 4.60 along a and 71 along b, with a harmonic mean of 6.14. Within the layers the mass runs from 3.88 mₑ along c to 4.60 along a, with a harmonic mean of 4.21. Their band comes within 0.02 eV of that edge at Γ, where the gap counts as direct. Their density-of-states mass, with all bands and valleys, is 6.81 mₑ. At the edge's own wavevector, the next band lies 0.02 eV lower. Among the states within 0.1 eV of the edge, that vertical distance falls to zero.", "The remaining notes are on the crystal's structure and ground state.", "Another structure of this formula, one from OQMD in space group I4/mmm, lies 24 meV per atom below the crystal."]}, "run_times": {"this_property": ["r²SCAN+rVV10 single point with band energies, 5 runs (12 atoms, 30 k-points): from 7 s (bands at 50 k-points) to 31 s (bands at 320 k-points) on 16 vCPUs (Intel Xeon), summing to 81 s.", "r²SCAN+rVV10 single point with band energies (12 atoms, 30 k-points, bands at 26 k-points): 15 s on 4 vCPUs (Intel Xeon).", "BoltzTraP2, band interpolation and Boltzmann transport (12 atoms, 7 bands, 285 irreducible k-points): 16 s on 4 vCPUs (AMD EPYC).", "Together these used 24 vCPU-minutes."]}}